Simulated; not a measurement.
{"title": "On GaF₃(01-12) at its fivefold site, one Ga atom takes 2 acac in exchange for the surface's halide", "sort": "ligand exchange", "process": "A model of a step in thermal atomic layer etching. Materials and reagents are varied systematically, so this pair needn't be a known or workable etch.", "surface": "GaF₃(01-12) at its fivefold site. The reacting atom is one of the top Ga atoms, chosen for its low coordination. It starts with 5 F as neighbours, of which no F is terminal.", "notation": "Each energy is that of its equation's right side less the left, so it's negative where energy is released. What isn't in square brackets is a gas. acac is acetylacetonate.", "series": [{"series": "On fluorides and fluorinated surfaces, a metal atom takes 2 acac in exchange for the surface's halide", "what_changes": "the surface", "here": "GaF₃(01-12) at its fivefold site"}, {"series": "On surfaces of GaF₃, a metal atom takes 2 acac in exchange for the surface's halide", "what_changes": "the face or the site", "here": "GaF₃(01-12) at its fivefold site"}, {"series": "On the fivefold site of the (01-12) face of a trifluoride of corner-sharing octahedra, a metal atom takes 2 acac in exchange for the surface's halide", "what_changes": "the compound", "here": "GaF₃"}, {"series": "On GaF₃(01-12) at its fivefold site, one Ga atom takes 2 of an anionic ligand in exchange for the surface's halide", "what_changes": "the ligand", "here": "acac"}, {"series": "On GaF₃(01-12) at its fivefold site, one Ga atom takes one acac after another", "what_changes": "their number", "here": 2}], "method": {"slab": "The slab was cut from the crystal, at r²SCAN+rVV10's lattice, as a stoichiometric and nonpolar one whose ending the learned potential PET-MAD chose. Both its sides were relaxed in r²SCAN+rVV10 before its lowest atoms were held. For this record DFT relaxed all but the 56 held atoms of the slab's 192 (Ga₄₈F₁₄₄), in a periodic cell of 14.21 by 14.21 Å at 86° (2.01 nm²) that is 30 Å high.", "dft": "Plane-wave PAW DFT in our DFT code, with a cutoff of 570 eV (around which the plane waves fade out), the Γ point alone, Gaussian smearing of 0.02 eV and a dipole correction. Each gas is one molecule in a box, at the same cutoff. Structures were converged on r²SCAN+rVV10's own forces, to 0.03 eV/Å unless a doubt says otherwise, by our optimiser, in which a learned potential only chooses the next point. Each energy is then a single point with a search for lower electronic states, magnetic ones included. The values in HSE06-D3(BJ), rev-vdW-DF2, RPBE and ωB97M-V are such single points on r²SCAN+rVV10's structures, and not those methods' own minima or saddles. RPBE has no dispersion term, so can put a state that dispersion binds, as it does a large adsorbed molecule, far too high.", "search": "Each changed surface was searched with the potential PET-MAD-S 1.6, learned from r²SCAN without spin, with D3(BJ) added, in 144 to 480 relaxations from random starts, short hot dynamics, ligands placed anew and hops of anions. Only forms in which every ligand is whole and bonded to the reacting atom, and no other metal atom has moved by over 1.6 Å, were counted. Those counts include a deeper search, from new starts and with more moves of anions, for the surface with 2 acac on its Ga atom and 2 F fewer and the surface without its Ga atom and 3 F. The vacancy was also searched without the limit on moves. More starts were then made from these states' forms and their relatives' (with other ligands, or more or fewer, on this slab or a like one), and most were first relaxed and ranked with a second learned potential. Such a start led DFT to the given form of [the surface without its Ga atom and 3 F, with its other metal atoms free to change sites]. This record's counts and times leave out that ranking, and the starts that weren't kept. Molecules' shapes and spins were searched with the learned potential OrbMol-v2. DFT relaxed the lowest one or few of each, and its own lowest is given. A lower form may exist.", "crystal": "The bulk crystal is GaF₃ in the space group R-3c, relaxed in r²SCAN+rVV10, with a 5×5×5 mesh of k-points."}, "known_errors": ["This sort missed our check against the temperatures at which chlorosilanes and TiCl₄ begin to etch fluoride powders, which tests only an order. Over 17 cases, the energy of an atom's whole removal from one flat face in r²SCAN+rVV10 put 28 of 38 like pairs (74%) in the measured order, where the mark was 75% and chance gives 50%. Those cases rest on seven slabs, and no other ligand or sort of surface was tested.", "A search with twice the effort and another seed led DFT to a form of one of the changed surfaces over 0.1 eV lower in 11 of 46 repeated cases (by up to 1.33 eV). Those repeats were made without any deeper search. On halides, slabs with 1.5 to 2.1 times the atoms changed 12 cases' energies by 0.076 eV on average (2.1% of their mean size), and by at most 0.22. VASP, on the same structures and where it found the same total moments, changed 26 cases' energies by 0.035 eV on average (1.3% of their mean size), and by at most 0.18. A finer k-mesh changed 24 cases' energies by 0.007 eV on average (0.2% of their mean size), and by at most 0.08.", "With two or more ligands on the atom, one search alone can miss a far lower form. ", "Molecules and crystals passed our check of the changes between like cases, against measured or tabulated enthalpies, which include the vibrations that these energies lack. r²SCAN+rVV10's mean errors, with their shares of the enthalpies' mean size, were 0.17 eV (5%) for 19 sublimations of halides, 0.10 eV (9%) for 13 gaseous dimers and adducts, 0.31 eV (33%) for 9 gas reactions that each exchange two to four F for Cl (half of it from InF₃ alone) and 0.33 eV (35%) for 4 reactions that form gaseous acetylacetonates. In the first two groups its values mostly lie above the enthalpies. On r²SCAN+rVV10's structures the four shares were 4, 8, 50 and 52% in HSE06-D3(BJ); 11, 10, 39 and 46% in rev-vdW-DF2; 43, 42, 41 and 53% in RPBE; 4, 5, 35 and 24% in ωB97M-V.", "Energies are electronic ones, extrapolated to no smearing, with no zero-point, thermal or entropy terms and no spin–orbit coupling. They hold for this slab and coverage, and the slab's size wasn't varied for this case.", "These are differences between minima. No barrier was calculated, nor any decomposition of the ligands, and each gas is the one written molecule, though some would condense or form larger ones."], "values": [{"quantity": "energy to take up the last ligand from its acid", "definition": "[the surface with 1 acac on its Ga atom and 1 F fewer] + Hacac → [the surface with 2 acac on its Ga atom and 2 F fewer] + HF", "eV": {"r²SCAN+rVV10": 0.09, "HSE06-D3(BJ)": 0.3, "rev-vdW-DF2": 0.37, "RPBE": 1.9, "ωB97M-V": -0.06}, "agreement": "The 4 methods with dispersion disagree on the sign, and span 0.43 eV. RPBE, without dispersion, has the same sign as r²SCAN+rVV10."}, {"quantity": "energy for the atom to leave with its ligands", "definition": "[the surface with 2 acac on its Ga atom and 2 F fewer] → [the surface without its Ga atom and 3 F] + GaF(acac)₂", "eV": {"r²SCAN+rVV10": 4.77, "HSE06-D3(BJ)": 4.04, "rev-vdW-DF2": 3.53, "RPBE": 0.11, "ωB97M-V": 4.76}, "agreement": "The 4 methods with dispersion agree on the sign, and span 1.24 eV, or 26% of r²SCAN+rVV10's value. RPBE, without dispersion, has the same sign as r²SCAN+rVV10."}, {"quantity": "energy for the atom to leave as its plain halide", "definition": "[the starting surface] → [the surface without its Ga atom and 3 F] + GaF₃", "eV": {"r²SCAN+rVV10": 4.76, "HSE06-D3(BJ)": 4.23, "rev-vdW-DF2": 3.73, "RPBE": 2.28, "ωB97M-V": 4.55}, "agreement": "The 4 methods with dispersion agree on the sign, and span 1.03 eV, or 22% of r²SCAN+rVV10's value. RPBE, without dispersion, has the same sign as r²SCAN+rVV10."}, {"quantity": "energy of the whole removal from this site", "definition": "[the starting surface] + 2 Hacac → [the surface without its Ga atom and 3 F] + GaF(acac)₂ + 2 HF", "eV": {"r²SCAN+rVV10": 3.63, "HSE06-D3(BJ)": 3.17, "rev-vdW-DF2": 2.89, "RPBE": 1.84, "ωB97M-V": 3.37}, "agreement": "The 4 methods with dispersion agree on the sign, and span 0.74 eV, or 20% of r²SCAN+rVV10's value. RPBE, without dispersion, has the same sign as r²SCAN+rVV10."}, {"quantity": "energy of the vacancy's healing", "definition": "[the surface without its Ga atom and 3 F] → [the surface without its Ga atom and 3 F, with its other metal atoms free to change sites]", "eV": {"r²SCAN+rVV10": -1.06, "HSE06-D3(BJ)": -1.05, "rev-vdW-DF2": -1.06, "RPBE": -1.36, "ωB97M-V": -1.1}, "agreement": "The 4 methods with dispersion agree on the sign, and span 0.05 eV, or 5% of r²SCAN+rVV10's value. RPBE, without dispersion, has the same sign as r²SCAN+rVV10."}, {"quantity": "energy of the whole removal from the bulk crystal", "definition": "[one Ga atom's share of the bulk crystal] + 2 Hacac → GaF(acac)₂ + 2 HF", "eV": {"r²SCAN+rVV10": 1.8, "HSE06-D3(BJ)": 1.47, "rev-vdW-DF2": 1.38, "RPBE": 0.69, "ωB97M-V": 1.57}, "agreement": "The 4 methods with dispersion agree on the sign, and span 0.42 eV, or 23% of r²SCAN+rVV10's value. RPBE, without dispersion, has the same sign as r²SCAN+rVV10."}, {"quantity": "energy to take up the last ligand from another reagent", "definition": "[the surface with 1 acac on its Ga atom and 1 F fewer] + Sn(acac)₂ → [the surface with 2 acac on its Ga atom and 2 F fewer] + SnF(acac)", "eV": {"r²SCAN+rVV10": -0.14, "HSE06-D3(BJ)": 0.07, "rev-vdW-DF2": 0.11, "RPBE": 1.33, "ωB97M-V": -0.21}, "agreement": "The 4 methods with dispersion disagree on the sign, and span 0.32 eV, at least twice the size of r²SCAN+rVV10's value. RPBE, without dispersion, has the opposite sign to r²SCAN+rVV10."}, {"quantity": "energy of the whole removal from this site by that reagent", "definition": "[the starting surface] + 2 Sn(acac)₂ → [the surface without its Ga atom and 3 F] + GaF(acac)₂ + 2 SnF(acac)", "eV": {"r²SCAN+rVV10": 3.17, "HSE06-D3(BJ)": 2.71, "rev-vdW-DF2": 2.37, "RPBE": 0.7, "ωB97M-V": 3.07}, "agreement": "The 4 methods with dispersion agree on the sign, and span 0.80 eV, or 25% of r²SCAN+rVV10's value. RPBE, without dispersion, has the same sign as r²SCAN+rVV10."}], "notes": ["In the search for the surface with 2 acac on its Ga atom and 2 F fewer, the learned potential met a form 1.17 eV below its own lowest, in which a ligand was no longer bonded to the reacting atom, and which DFT didn't calculate. That form was passed over, so the state may be metastable.", "The energies of leaving and removal are to the vacancy at the atom's own site. Adding the energy of healing gives them once its neighbours have moved."], "states": {"about": "All of these are r²SCAN+rVV10's, unless a key names another method. An atom's number is its place in the cell, and a bonded neighbour is any atom within about 1.3 times the sum of the covalent radii. A slab's gap and edges are those of the whole thin slab at its k-points, surface states and underside included, so they aren't the material's own. Where a molecule has no bound empty level, its LUMO is a state of its box. The dipole is the whole cell's, and is positive where its positive end is on top. Numbers differ from state to state. Positions are those of the reacting atom, its ligands and their bonded neighbours, or of the atoms around a vacancy, with the vacuum along +z.", "each": [{"state": "the starting surface", "formula": "Ga₄₈F₁₄₄", "bonded_neighbours_Å": {"Ga44": "F173 1.83, F96 1.84, F172 1.84, F171 1.85, F175 1.85"}, "bonds_that_tie_it_to_the_surface_Å": {"Ga44": [1.83, 1.84, 1.84, 1.85, 1.85]}, "bader_charges_e": {"Ga44": 2.23}, "gap_eV": {"r²SCAN+rVV10": 4.49, "HSE06-D3(BJ)": 6.03}, "band_edges_from_the_vacuum_eV": {"r²SCAN+rVV10": {"highest_filled": -10.25, "lowest_empty": -5.76}, "HSE06-D3(BJ)": {"highest_filled": -11.43, "lowest_empty": -5.4}}, "dipole_e_Å": 0.0, "positions_Å": "Ga44 1.17 7.77 14.68; F96 -0.48 7.32 15.37; F171 2.97 8.10 14.45; F172 1.01 9.45 15.44; F173 0.60 8.18 12.99; F175 1.55 5.98 14.48"}, {"state": "the surface with 1 acac on its Ga atom and 1 F fewer", "formula": "Ga₄₈C₅H₇O₂F₁₄₃", "other_starts_relaxed_by_dft_lie_higher_by_eV": [0.0, 0.0, 0.18], "bonded_neighbours_Å": {"Ga44": "O198 1.86, F96 1.88, F171 1.90, F174 1.91, F172 1.91, F170 1.94"}, "bonds_that_tie_it_to_the_surface_Å": {"Ga44": [1.88, 1.9, 1.91, 1.91, 1.94]}, "ligands'_bonds_to_metal_atoms_Å": ["acac: O192–Ga46 1.84, O198–Ga44 1.86"], "rise_from_its_starting_place_Å": 0.18, "bader_charges_e": {"Ga44": 2.22, "O192": -1.26, "O198": -1.26, "sum over the ligands": -0.57}, "gap_eV": {"r²SCAN+rVV10": 2.53, "HSE06-D3(BJ)": 3.4}, "dipole_e_Å": 1.23}, {"state": "the surface with 2 acac on its Ga atom and 2 F fewer", "formula": "Ga₄₈C₁₀H₁₄O₄F₁₄₂", "other_starts_relaxed_by_dft_lie_higher_by_eV": [0.0], "bonded_neighbours_Å": {"Ga44": "F96 1.87, F170 1.91, F171 1.92, F173 1.94, O197 1.89, O205 2.07"}, "bonds_that_tie_it_to_the_surface_Å": {"Ga44": [1.87, 1.91, 1.92, 1.94]}, "ligands'_bonds_to_metal_atoms_Å": ["acac: O191–Ga46 1.84, O197–Ga44 1.89", "acac: O205–Ga44 2.07, O205–Ga48 1.98, O211–Ga29 1.86"], "rise_from_its_starting_place_Å": 0.35, "bader_charges_e": {"Ga44": 2.21, "O191": -1.26, "O197": -1.27, "O205": -1.24, "O211": -1.27, "sum over the ligands": -1.18}, "gap_eV": {"r²SCAN+rVV10": 2.82, "HSE06-D3(BJ)": 3.7}, "band_edges_from_the_vacuum_eV": {"r²SCAN+rVV10": {"highest_filled": -6.73, "lowest_empty": -3.91}, "HSE06-D3(BJ)": {"highest_filled": -7.22, "lowest_empty": -3.52}}, "dipole_e_Å": 2.07, "positions_Å": "Ga29 -2.08 11.28 14.80; Ga44 1.28 7.78 15.03; Ga46 4.77 7.72 15.07; Ga48 1.40 11.42 15.04; F96 -0.50 7.37 15.44; F170 3.05 8.22 14.48; F171 0.74 8.15 13.22; F173 1.53 5.96 14.43; O191 4.71 8.03 16.88; C192 4.67 7.21 17.90; C193 5.98 6.97 18.56; C194 3.50 6.67 18.40; C195 2.22 6.80 17.83; C196 1.02 6.48 18.65; O197 2.10 7.24 16.65; H198 6.57 6.30 17.92; H199 5.87 6.50 19.54; H200 6.53 7.91 18.65; H201 3.57 6.15 19.35; H202 1.05 7.06 19.57; H203 1.04 5.43 18.92; H204 0.10 6.68 18.10; O205 1.04 9.66 15.86; C206 1.07 9.73 17.23; C207 2.40 9.86 17.89; C208 -0.06 9.78 18.00; C209 -1.31 10.29 17.57; C210 -2.46 10.36 18.52; O211 -1.37 10.86 16.46; H212 2.36 9.51 18.92; H213 2.62 10.93 17.92; H214 3.19 9.36 17.34; H215 0.08 9.65 19.07; H216 -2.52 9.46 19.12; H217 -3.39 10.52 17.97; H218 -2.30 11.21 19.18"}, {"state": "Hacac", "formula": "C₅H₈O₂", "bonded_neighbours_Å": {"H1": "O8 1.03"}, "bader_charges_e": {"H1": 0.65, "O8": -1.2}}, {"state": "HF", "formula": "HF", "bonded_neighbours_Å": {"H1": "F2 0.92"}, "bader_charges_e": {"H1": 0.72, "F2": -0.72}}, {"state": "the surface without its Ga atom and 3 F", "formula": "Ga₄₇F₁₄₁", "other_starts_relaxed_by_dft_lie_higher_by_eV": [0.08, 0.1, 0.12, 0.19], "bonded_neighbours_Å": {"F170": "Ga40 1.77", "F172": "Ga44 1.72", "F95": "Ga15 1.73", "Ga47": "F180 1.72, F158 1.84, F173 1.89, F166 1.92, F76 1.93", "Ga44": "F172 1.72, F168 1.85, F169 1.89, F98 1.91, F171 1.92", "Ga45": "F179 1.72, F140 1.83, F127 1.86, F148 1.94, F167 1.97", "Ga31": "F174 1.86, F138 1.87, F141 1.90, F139 1.91, F137 1.92, F140 1.94"}, "gap_eV": {"r²SCAN+rVV10": 4.33, "HSE06-D3(BJ)": 5.87}, "dipole_e_Å": 0.64, "positions_Å": "Ga31 8.52 7.81 14.83; Ga44 1.09 4.17 14.93; Ga45 5.00 7.67 15.12; Ga47 1.45 11.27 14.92; F95 12.64 7.85 16.36; F170 0.66 8.26 12.97; F172 1.39 5.84 15.25"}, {"state": "GaF(acac)₂", "formula": "GaC₁₀H₁₄O₄F", "bonded_neighbours_Å": {"Ga1": "F2 1.76, O17 1.90, O3 1.90, O9 1.96, O23 1.96"}, "bader_charges_e": {"Ga1": 2.07, "F2": -0.76, "O3": -1.24, "O9": -1.23, "O17": -1.24, "O23": -1.23}, "homo_lumo_gap_eV": {"r²SCAN+rVV10": 3.82, "HSE06-D3(BJ)": 4.66}, "positions_Å": "Ga1 10.87 10.26 9.86; F2 11.36 9.17 8.55; O3 12.23 11.19 10.81; C4 12.86 12.24 10.42; C5 14.02 12.62 11.29; C6 12.53 13.01 9.31; C7 11.41 12.76 8.50; C8 11.10 13.67 7.35; O9 10.61 11.79 8.66; H10 14.72 11.78 11.32; H11 13.66 12.77 12.31; H12 14.52 13.51 10.94; H13 13.14 13.87 9.09; H14 11.80 14.50 7.27; H15 10.08 14.05 7.47; H16 11.11 13.09 6.43; O17 9.02 10.43 10.23; C18 8.28 9.61 10.89; C19 6.82 9.91 10.83; C20 8.75 8.52 11.62; C21 10.11 8.23 11.78; C22 10.54 7.07 12.63; O23 11.06 8.89 11.25; H24 6.64 10.92 11.20; H25 6.22 9.20 11.40; H26 6.49 9.89 9.78; H27 8.03 7.90 12.12; H28 11.22 7.43 13.40; H29 11.09 6.37 12.01; H30 9.69 6.56 13.09"}, {"state": "GaF₃", "formula": "GaF₃", "bonded_neighbours_Å": {"Ga1": "F4 1.72, F2 1.72, F3 1.72"}, "bader_charges_e": {"Ga1": 2.07, "F4": -0.69}}, {"state": "the surface without its Ga atom and 3 F, with its other metal atoms free to change sites", "formula": "Ga₄₇F₁₄₁", "other_starts_relaxed_by_dft_lie_higher_by_eV": [0.74, 0.94, 0.95, 1.15, 1.26], "bonded_neighbours_Å": {"F172": "Ga45 1.95, Ga44 1.96", "Ga45": "F95 1.85, F170 1.86, F169 1.90, F172 1.95, F97 1.98, F96 1.99", "F169": "Ga45 1.90, Ga47 1.97", "F170": "Ga45 1.86, Ga40 1.89", "F95": "Ga45 1.85, Ga15 1.92", "Ga15": "F174 1.71, F179 1.89, F99 1.90, F177 1.91, F95 1.92", "Ga31": "F139 1.72, F138 1.84, F137 1.90, F166 1.91, F127 2.01", "Ga16": "F102 1.85, F101 1.87, F100 1.89, F177 1.90, F99 1.91, F98 1.93"}, "gap_eV": {"r²SCAN+rVV10": 4.44, "HSE06-D3(BJ)": 5.98}, "dipole_e_Å": 0.3}, {"state": "Sn(acac)₂", "formula": "SnC₁₀H₁₄O₄", "bonded_neighbours_Å": {"Sn1": "O8 2.15, O22 2.15, O2 2.26, O16 2.26"}, "bader_charges_e": {"Sn1": 1.45, "O22": -1.25}}, {"state": "SnF(acac)", "formula": "SnC₅H₇O₂F", "bonded_neighbours_Å": {"Sn1": "F2 1.96, O9 2.13, O3 2.13"}, "bader_charges_e": {"Sn1": 1.44, "F2": -0.76, "O9": -1.25}}]}, "run_times": ["r²SCAN+rVV10 relaxation in our DFT code, with the learned potential PET-MAD choosing the steps, 18 runs (188 to 218 atoms): 59 to 362 s each on 16 vCPUs (AMD EPYC, AMD EPYC 9755, Intel Xeon).", "r²SCAN+rVV10 single point in our DFT code, with a search for lower electronic states, 18 runs (188 to 218 atoms): 98 to 435 s each on 16 vCPUs (AMD EPYC, AMD EPYC 9755).", "search for low forms with the learned potential PET-MAD and D3(BJ), 7 runs (188 to 218 atoms): 2,524 to 7,484 s each on 16 vCPUs (AMD EPYC, Intel Xeon).", "search for low forms with the learned potential PET-MAD and D3(BJ) (192 atoms): 2,441 s on 32 vCPUs (Intel Xeon).", "rev-vdW-DF2 single point in our DFT code, with a search for lower electronic states, 5 runs (188 to 218 atoms): 71 to 428 s each on 16 vCPUs (AMD EPYC, AMD EPYC 9755, Intel Xeon).", "RPBE single point in our DFT code, with a search for lower electronic states, 5 runs (188 to 218 atoms): 50 to 207 s each on 16 vCPUs (AMD EPYC, AMD EPYC 9755, Intel Xeon).", "HSE06-D3(BJ) single point in our DFT code, with a search for lower electronic states, 4 runs (188 to 218 atoms): 20 to 30 s each on one H200.", "ωB97M-V single point in our DFT code, with a search for lower electronic states, 3 runs (192 to 218 atoms): 58 to 86 s each on one H200.", "search for a molecule's low forms with the learned potential OrbMol-v2, 6 runs (2 to 30 atoms): 16 to 932 s each on 8 vCPUs (AMD EPYC).", "r²SCAN+rVV10 relaxation of a molecule in our DFT code, with the learned potential OrbMol-v2 choosing the steps, 6 runs (2 to 30 atoms): 12 to 823 s each on 16 vCPUs (AMD EPYC).", "r²SCAN+rVV10 single point of a molecule in our DFT code, with a search for lower electronic states, 4 runs (2 to 16 atoms): 29 to 53 s each on 8 vCPUs (AMD EPYC).", "rev-vdW-DF2 single point of a molecule in our DFT code, with a search for lower electronic states, 4 runs (2 to 16 atoms): 18 to 34 s each on 8 vCPUs (AMD EPYC).", "RPBE single point of a molecule in our DFT code, with a search for lower electronic states, 4 runs (2 to 16 atoms): 9 to 20 s each on 8 vCPUs (AMD EPYC).", "HSE06-D3(BJ) single point of a molecule in our DFT code, with a search for lower electronic states, 3 runs (15 to 29 atoms): 13 to 19 s each on one H200.", "ωB97M-V single point of a molecule in our DFT code, with a search for lower electronic states, 4 runs (15 to 30 atoms): 21 to 30 s each on one H200.", "HSE06-D3(BJ) single point of a molecule in our DFT code, with a search for lower electronic states, 2 runs (2 to 4 atoms): 19 to 23 s each on 8 vCPUs (AMD EPYC).", "ωB97M-V single point of a molecule in our DFT code, with a search for lower electronic states, 2 runs (2 to 4 atoms): 61 to 66 s each on 8 vCPUs (AMD EPYC).", "ωB97M-V single point in our DFT code, with a search for lower electronic states, 2 runs (188 atoms): 59 to 64 s each on one H100.", "r²SCAN+rVV10 single point of a molecule in our DFT code, with a search for lower electronic states, 2 runs (29 to 30 atoms): 47 to 94 s each on 16 vCPUs (AMD EPYC).", "rev-vdW-DF2 single point of a molecule in our DFT code, with a search for lower electronic states, 2 runs (29 to 30 atoms): 32 to 40 s each on 16 vCPUs (AMD EPYC).", "RPBE single point of a molecule in our DFT code, with a search for lower electronic states, 2 runs (29 to 30 atoms): 17 to 24 s each on 16 vCPUs (AMD EPYC).", "HSE06-D3(BJ) single point of a molecule in our DFT code, with a search for lower electronic states (30 atoms): 14 s on one H100.", "HSE06-D3(BJ) single point in our DFT code, with a search for lower electronic states (188 atoms): 21 s on one H100.", "r²SCAN+rVV10 single point of the bulk crystal in our DFT code, with a search for lower electronic states (8 atoms): 5 s on 16 vCPUs (AMD EPYC).", "rev-vdW-DF2 single point of the bulk crystal in our DFT code, with a search for lower electronic states (8 atoms): 5 s on 16 vCPUs (AMD EPYC).", "RPBE single point of the bulk crystal in our DFT code, with a search for lower electronic states (8 atoms): 4 s on 16 vCPUs (AMD EPYC).", "HSE06-D3(BJ) single point of the bulk crystal in our DFT code, with a search for lower electronic states (8 atoms): 56 s on 16 vCPUs (AMD EPYC).", "ωB97M-V single point of the bulk crystal in our DFT code, with a search for lower electronic states (8 atoms): 18 s on one H200."]}